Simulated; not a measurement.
{"formula": "KCd(CO3)F", "space_group": "P-6c2", "property": "refractive index and optical absorption", "method": {"name": "r²SCAN by independent particles, moved to HSE06's gap, without excitons, local fields, phonons or spin–orbit coupling", "program": "dft", "known_error": "In our tests on 54 crystals with direct gaps over 1.2 eV, it missed the refractive index measured below the gap by 3% on average, while Abbe numbers were about a quarter too high, and absorption near the edge was often only half the measured."}, "notes": ["Local fields, which are strong in a molecule or a molecular ion, would lower the index most along its bonds, and can halve the birefringence, though they hardly changed a carbonate's.", "The remaining notes are on the crystal's structure and ground state.", "The gap in r²SCAN is typically 20 to 30% too narrow, by our tests."], "caution": "The crystal's structure or ground state is in some doubt; see the notes after the results.", "structure": {"cell": {"a": 5.124, "c": 8.9}, "sites": [["K", "2a", 0, 0, 0], ["Cd", "2d", "1/3", "2/3", 0.25], ["C", "2f", "2/3", "1/3", 0.25], ["O", "6k", 0.3858, 0.1308, 0.25], ["F", "2c", "1/3", "2/3", 0]], "relaxed_in": "r²SCAN", "starting_structure": "a measured one from the Crystallography Open Database"}, "values": {"refractive_index_at_long_wavelengths": 1.58, "electronic_permittivity": 2.51, "refractive_index_at_589_nm": 1.6, "refractive_index_at_589_nm_by_polarisation": {"across c": 1.64, "along c": 1.52}, "birefringence_at_long_wavelengths": 0.113, "birefringence_at_589_nm": 0.119, "abbe_number": 58, "onset_of_direct_absorption_at_1_per_μm_eV": 5.69, "onset_above_band_gap_eV": 0.77, "onset_of_direct_absorption_at_10_per_μm_eV": 6.66, "direct_absorption_at_589_nm_per_μm": 0, "efficiency_of_an_ideal_solar_cell_0.5_μm_thick_by_direct_absorption_percent": 0.0}, "ground_state": {"method": "r²SCAN", "program": "dft", "energy_above_hull_meV_per_atom": 0, "magnetic_order": "none"}, "notes_on_the_results": {"notes": ["Every transition is moved up by 1.22 eV, which makes the least direct gap 4.93 eV, as in HSE06. That is also its band gap.", "The transition across r²SCAN's least direct gap, at Γ, is forbidden or nearly so: its Kane energy 2|p|²/m is under 0.01 eV. The first transition at that point whose mean Kane energy is 1 eV or more lies 1.42 eV higher.", "Direct absorption that is under 1 per μm, but can still matter in a thick piece, begins at the least direct gap of 4.93 eV.", "The polarisations' onsets lie close together: their spread, from where one reaches 1 per μm to where all do, is 0.07 eV.", "Up to 12 eV, the mean ε₂, smoothed, has peaks of 7.3 at 9.2 eV and 1.5 at 11.4 eV.", "The onsets share the error of HSE06's gap. In our tests on crystals other than halides to which it gave 4 to 6 eV, HSE06 missed 14 measured band gaps by 0.4 eV on average, nearly always too narrow, and 28 edges of absorption by as much, either way.", "The remaining notes are on the crystal's structure and ground state.", "Learned potentials relaxed some other structures of this formula and put them higher, and DFT didn't calculate them, so one may still be lower."]}, "run_times": {"this_property": ["HSE06 single point with band energies (14 atoms, 48 k-points, bands at 5 k-points): 33 s on 16 vCPUs (AMD EPYC).", "r²SCAN single point with independent-particle optics, 2 runs (14 atoms, 144 k-points): 17 s (1 k-point for the optics, 25 empty bands) and 3.9 min (44 empty bands) on 4 vCPUs (AMD EPYC).", "Together these used 26 vCPU-minutes."]}}